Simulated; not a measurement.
{"formula": "Ti2FeIrSb2", "space_group": "R3m", "property": "Mössbauer parameters", "of": {"nucleus": "193Ir"}, "method": {"name": "r²SCAN", "program": "dft", "known_error": "These runs use the DFT code's usual PAW data, as the ground state did."}, "notes": ["The hyperfine field rests on the calculated magnetic order, leaves out its orbital and dipolar parts, which can be as large, and isn't given as a value. It has hardly been tested at this nucleus, and may be several times off.", "Spin–orbit coupling is left out, which can move the gradients at and beside Ir and Sb. In our tests it moved some heavy elements' by next to nothing, and Bi's in Bi₂Se₃ by over half.", "The gradients are those of the magnetic state, whose order, uneven filling of the orbitals or slight distortion can give a site a gradient or an asymmetry that the structure's symmetry forbids.", "The remaining notes are on the crystal's structure and ground state.", "r²SCAN puts the magnetic metals Cr, Fe and Co too low in energy beside many of their compounds, so one that has been made can seem unstable, most of all where that element is among its competing phases.", "r²SCAN can give a metal moments that are too large, or that the real one lacks, and can choose the wrong order."], "caution": "The crystal's structure or ground state is in some doubt; see the notes after the results.", "values": {"sites": {"Ir": {"isomer_shift_mm_per_s": 0.6, "quadrupole_splitting_mm_per_s": -0.34, "Vzz_1e21_V_per_m2": -2.19, "asymmetry": 0, "Vzz_axis": "along c (along its bonds to Sb and Ti)", "contact_hyperfine_field_T": null}}}, "structure": {"cell": {"a": 4.27, "c": 21.162}, "sites": [["Ti", "3a", 0, 0, 0], ["Ti", "3a", 0, 0, 0.4961], ["Fe", "3a", 0, 0, 0.1236], ["Ir", "3a", 0, 0, 0.6242], ["Sb", "3a", 0, 0, 0.2438], ["Sb", "3a", 0, 0, 0.7505]], "relaxed_in": "r²SCAN", "starting_structure": "a calculated one, made by putting other elements into a structure from the Materials Project or the Crystallography Open Database and relaxing it with the learned potential PET-OMat"}, "ground_state": {"method": "r²SCAN", "program": "dft", "energy_above_hull_meV_per_atom": 34, "magnetic_order": "ferrimagnetic", "kind_of_order_is_decided_in_this_method": false}, "notes_on_the_results": {"notes": ["The parameters are for atoms at rest. Velocities are for the γ ray of 73 keV. The splitting has the sign of eQVzz, for the ground level's tabulated quadrupole moment Q of +751 mb (Stone, IAEA, INDC(NDS)-0833, 2021).", "At Ir the calculation gives a contact hyperfine field of −7.2 T, counted as positive along the crystal's net spin moment.", "By Löwdin's projections in the DFT code, Ir's d orbitals hold 8.19 electrons, and dxy + dx²−y² − (dxz + dyz)/2 − dz² is −0.01, with z along the axis of Vzz. These counts move charge from anions to cations, so they compare only between sites with like neighbours, and to about 0.03 electron. A positive imbalance makes Vzz more positive, but uneven p orbitals, which aren't counted, often outweigh it.", "The isomer shift is against Ir metal, from the density at the nucleus by a straight line that is fitted to the measured shifts of 7 sites. So few sites make the known error itself unsure, and five of them are complex ions, which we calculated in salts of our own choice.", "The remaining notes are on the crystal's structure and ground state.", "The magnetic order is undecided, since the lowest states are too close to rank with confidence."]}, "run_times": {"this_property": ["r²SCAN single point with electric field gradients (6 atoms, 4,000 k-points, spin-polarised): 57 s on 16 vCPUs (Intel Xeon).", "r²SCAN single point with electric field gradients on a coarser k-mesh as a check (6 atoms, 1,728 k-points, spin-polarised): 3.8 min on 4 vCPUs (Intel Xeon).", "r²SCAN single point (6 atoms, 864 k-points, spin-polarised): 1.9 min on 4 vCPUs (AMD EPYC).", "Together these used 38 vCPU-minutes."]}}